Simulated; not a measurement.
{"formula": "LuCoO2", "space_group": "R-3m", "property": "magnetic ground state among collinear orders", "method": {"name": "r²SCAN+U (U = 2.3 eV on Co)", "program": "dft", "known_error": "On oxides and halides with a U in our tests, it told rightly whether a magnet has a net moment or is an antiferromagnet in 158 of 184, missed measured ordered moments by 0.3 μB on average, and gave an order to 10 of 11 that really have none. Its competing phases and elements may have used any of our builds. Put on one zero, their energies agreed within 0.13 meV per atom in nine of ten, but about one magnetic run in fifty ended in another state."}, "notes": ["The moments are spins alone, and a site's is that within a sphere whose radius is about 0.4 of its atom's shortest bond.", "In our tests on oxides, the gap in r²SCAN with a U missed measured ones by 0.5 eV on average, and was about as often too wide as too narrow."], "caution": "Some of these results are doubtful; see the notes after them.", "structure": {"cell": {"a": 3.444, "c": 17.181}, "sites": [["Lu", "3a", 0, 0, 0], ["Co", "3b", 0, 0, 0.5], ["O", "6c", 0, 0, 0.3924]], "relaxed_in": "r²SCAN+U (U = 2.3 eV on Co)", "starting_structure": "a calculated one from the Alexandria database"}, "values": {"magnetic_order": "antiferromagnetic", "kind_of_order_is_decided_in_this_method": true, "net_moment_μB_per_formula_unit": 0.0, "site_moments_μB": {"Co": [1.84, -1.84]}, "list_of_orders": [{"order": "the ground state's order (spins opposed in 2/3 of the Co–Co pairs at 3.44 Å, 2/3 at 5.97 Å and 1/3 at 6.06 Å)", "energy_meV_per_magnetic_atom": -11.2}, {"order": "spins opposed in 2/3 of the Co–Co pairs at 3.44 Å, 2/3 at 5.97 Å and 2/3 at 6.06 Å", "energy_meV_per_magnetic_atom": -10.9}, {"order": "spins opposed in 2/3 of the Co–Co pairs at 3.44 Å, 1/3 at 5.97 Å and 1/3 at 6.06 Å", "energy_meV_per_magnetic_atom": -10.7}, {"order": "spins opposed in 2/3 of the Co–Co pairs at 3.44 Å, 1/3 at 5.97 Å and 2/3 at 6.06 Å", "energy_meV_per_magnetic_atom": -10.7}, {"order": "parallel spins", "energy_meV_per_magnetic_atom": 0}]}, "ground_state": {"method": "r²SCAN+U", "program": "dft", "energy_above_hull_meV_per_atom": 227}, "notes_on_the_results": {"notes": ["By their coarse meshes of k-points, the list's energies can be several meV off.", "The lowest calculated mixture of competing phases rests on the fitted energy of Co, with which that metal's compounds are usually off by 0.1 eV for each of its atoms, and seldom by over 0.3. Alloys and other metal-rich compounds of Co are left out in r²SCAN+U, and one of them might lower the mixture.", "Spins are opposed in 2/3 of the Co–Co pairs at 3.44 Å. The spins form alternating (101) layers, 2.9 Å apart.", "This is the lowest state found from 12 collinear starts. The list's distances and energies, per Co, are from rougher runs with fewer k-points, on the structure relaxed from parallel spins. With the two compared states relaxed and with the full k-points, this state lies 11.2 meV per Co below parallel spins. The list leaves out further states, from −6.2 up.", "The electrons with a U may settle in several states, and this is the lowest that a search found in this cell."]}}